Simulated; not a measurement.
{"material": "amorphous SiO₂/largely crystalline HfO₂ with an oxide layer of 75% V and 25% Dy", "family": "dipole layers between amorphous silica and largely crystalline hafnia", "design": {"dopant": "V", "codopant": "Dy", "share": 25}, "added_cations_1e14_per_cm2": {"Dy": 1.81, "V": 5.44}, "method": "Learned potentials made this structure. NEP89 quenched the two films, and PET-MAD relaxed them, and then, with every mass set to 25 u, melted the middle of the stack at 5000 K, held it at 3200 K for 4.5 ps, cooled it to 1400 K in 9 ps and then to 100 K, and relaxed it. r²SCAN in our DFT code at 500 eV (PAW, Γ point, dipole correction) then relaxed it for up to 12 steps, towards 0.12 eV/Å. Atoms tagged 0 stayed where the potentials put them, and those tagged 2 moved as one body. The undoped stacks' and crystalline oxides' values were calculated beforehand in our DFT code, with the same PAW files. A threshold shift is the vacuum step of a blank, which is the same stack with a layer of HfO₂, less this stack's. The learned potential is poor for open 4f shells, so it melted Y in place of Dy, and only the DFT relaxation tells the two apart. There Dy is trivalent, with its 4f electrons held in the core, so their levels are left out of the gap.", "check_against_measurements": "This method missed its check: for six elements, differences between mean shifts were 0.32 V off, where 0.25 was allowed and predicting no change gives 0.44. That supports a large change's direction, and not its size. The other quantities are unchecked. Measured with Dy alone, in other stacks: about −0.25 V from a 1 nm cap, of which an unknown share reached the interface (Van Elshocht et al., Journal of Vacuum Science and Technology B 27, 209, 2009). No measured shift was compared for V.", "limits": "There is no silicon channel, gate metal or fixed charge, and the layer was put at the interface by hand. The potentials have no explicit long-range electrostatics. PET-MAD's energies favour large dipoles more than r²SCAN's do, so it probably exaggerates differences between layers. The slab's free faces can set its gap. The melt's height is fixed by an assumed volume for each oxide, which the added thickness mostly repeats.", "note": "This is one small glass. Its step scatters from glass to glass by 0.6 to 1.2 V, depending on the layer, so only the mean of many is a prediction. A state's shares are as our DFT code divides it among the atoms, and another division would give other shares.", "caution": "Some of these results are doubtful; see the notes after them.", "zero_of_the_shifts": "The blank only adds HfO₂ to HfO₂, which should shift nothing, yet its vacuum step lies 0.26 ± 0.05 V from that of the stack with no layer, for an unknown cause. So the zero of these shifts is unsure by about that much, and those from the blank were mostly more negative than the measured ones. This layer's mean shift is negative from the blank and positive from the stack with no layer, so the calculation doesn't show which way it moves a threshold.", "threshold_shift_of_all_cells_V": {"mean": -0.246, "standard_error": 0.07, "cells": 124, "mean_from_the_stack_with_no_layer": 0.017}, "r2SCAN": {"vacuum_step_hafnia_less_silica_eV": -1.503, "slab_gap_eV": 2.185, "highest_filled_state_shares": {"O": 0.95, "Si": 0.02, "Hf": 0.01, "Dy": 0.01, "V": 0.01}, "lowest_empty_state_shares": {"O": 0.24, "Si": 0.01, "Hf": 0.0, "Dy": 0.0, "V": 0.75}, "threshold_shift_V": 0.134, "largest_force_left_eV_per_angstrom": 0.837, "dopants": {"Dy": {"effective_coordination_number": 5.9, "oxygen_bond_angstrom": 2.289, "share_of_its_oxygens_on_Si": 0.09, "share_of_its_oxygens_on_Hf": 0.64}, "V": {"effective_coordination_number": 3.77, "oxygen_bond_angstrom": 1.72, "share_of_its_oxygens_on_Si": 0.3, "share_of_its_oxygens_on_Hf": 0.3}}, "Si_O_Si_bridges": 44, "oxygens_on_one_Si": 8, "O_O_bonds": 0}, "structure_from_the_learned_potentials": {"cell_angstrom": [10.5, 10.5, 30.0], "elements": "O O Si O O O O Si Si O O Si O O O Si O O Si Si Si O O Si O O O Si O O Si Si O O O O O Si Si O O O Si Si O O Si O O Si O O O O O O O O O Si O Si Si O O O O Si Si O O Si Hf O O O Hf Hf O O O Hf O Hf O Hf Hf O O Hf Hf O O O O Hf O O O O Hf Hf O Hf Hf O O O O O O O O O Hf Hf Hf Hf O O O O O Hf O O Hf O O O O Hf O O O Hf Hf O O O Hf O O O O O O Dy O V O O V V Dy V O O O O O O O O O O V O V O", "tags": "10001011101011000110110111110011001110110101000100010101111001010000100011221212111121222222212221121212211211221112122212211111111212221122122111111111111111111111111111", "positions_angstrom": [[10.453, 1.288, 11.495], [0.514, 7.755, 8.1], [7.578, 5.099, 6.139], [5.448, 2.96, 7.493], [1.107, 8.632, 11.93], [6.96, 9.418, 5.922], [2.215, 5.256, 14.019], [9.538, 5.51, 11.423], [2.495, 0.645, 9.413], [1.35, 4.02, 5.554], [1.711, 0.053, 13.472], [0.034, 3.964, 6.539], [1.242, 1.65, 9.275], [3.9, 9.37, 12.461], [3.249, 5.728, 5.785], [6.077, 6.374, 8.393], [7.47, 6.648, 5.565], [9.984, 6.023, 9.944], [10.24, 1.644, 9.906], [3.808, 7.034, 6.549], [8.059, 3.105, 10.46], [8.208, 4.498, 11.32], [5.039, 7.69, 5.72], [7.702, 9.457, 13.934], [4.181, 4.087, 9.693], [7.978, 1.423, 10.808], [6.638, 2.847, 9.641], [5.505, 6.831, 11.103], [6.71, 7.757, 7.826], [0.316, 5.029, 7.73], [6.659, 1.155, 9.766], [2.322, 9.728, 12.196], [4.504, 6.445, 7.923], [2.979, 3.756, 7.626], [7.895, 10.479, 15.102], [2.528, 0.247, 10.961], [9.434, 6.909, 12.246], [4.164, 3.02, 8.45], [1.574, 4.332, 12.832], [9.111, 9.25, 13.096], [4.05, 3.232, 5.302], [2.045, 5.947, 9.391], [5.555, 2.891, 5.887], [10.3, 8.15, 12.885], [9.461, 0.794, 8.733], [3.743, 1.508, 8.858], [9.966, 0.881, 7.203], [5.54, 0.452, 10.732], [0.534, 10.145, 6.891], [2.902, 4.169, 6.035], [2.411, 9.718, 8.63], [6.305, 6.099, 9.929], [6.595, 4.036, 5.375], [6.303, 6.39, 12.427], [0.008, 2.388, 6.927], [6.475, 9.801, 12.926], [5.652, 8.404, 10.844], [3.976, 6.364, 11.072], [0.501, 7.792, 14.285], [0.559, 6.25, 8.741], [9.084, 4.483, 5.973], [5.366, 9.696, 11.772], [1.488, 8.949, 7.544], [9.544, 3.113, 9.764], [8.576, 0.774, 6.393], [6.12, 1.372, 5.712], [6.996, 5.216, 7.674], [7.029, 0.372, 6.648], [3.145, 5.185, 10.314], [2.605, 8.134, 6.659], [6.599, 0.377, 8.272], [6.583, 7.89, 6.201], [1.512, 1.989, 19.058], [2.882, 9.09, 20.97], [6.449, 5.555, 24.69], [1.53, 0.307, 22.884], [4.142, 3.742, 20.552], [2.641, 9.054, 23.166], [8.193, 3.883, 19.113], [9.307, 3.805, 22.685], [0.184, 4.1, 18.883], [1.665, 5.63, 19.341], [8.111, 2.214, 17.378], [9.559, 3.881, 20.637], [4.006, 2.057, 24.654], [1.685, 9.036, 19.256], [0.054, 0.303, 24.271], [4.06, 0.307, 22.69], [9.255, 2.056, 24.645], [2.644, 2.056, 23.175], [7.891, 5.554, 23.162], [9.254, 5.559, 24.641], [6.45, 9.05, 24.69], [2.879, 2.062, 21.033], [1.198, 2.055, 24.698], [5.305, 0.301, 24.275], [4.057, 3.804, 22.691], [0.223, 9.038, 20.808], [0.175, 2.075, 20.565], [6.776, 3.802, 22.883], [4.333, 7.347, 20.574], [5.304, 7.302, 24.268], [2.869, 5.518, 21.008], [5.305, 3.803, 24.276], [7.892, 2.054, 23.168], [8.161, 5.54, 21.069], [5.36, 5.451, 20.752], [1.527, 3.805, 22.885], [5.353, 9.145, 20.8], [8.234, 0.334, 19.118], [9.304, 7.303, 22.679], [6.777, 0.303, 22.881], [2.852, 0.418, 19.032], [5.547, 3.741, 18.764], [6.969, 2.014, 19.296], [0.052, 3.804, 24.274], [6.842, 9.147, 19.286], [2.641, 5.556, 23.168], [1.196, 5.557, 24.692], [9.308, 0.308, 22.683], [8.381, 6.919, 18.948], [4.055, 7.302, 22.684], [6.449, 2.051, 24.694], [4.261, 0.378, 20.523], [8.149, 2.08, 21.002], [0.499, 7.306, 19.02], [9.622, 0.241, 20.569], [2.983, 7.269, 19.097], [9.352, 4.674, 16.569], [7.243, 7.971, 14.642], [2.72, 3.738, 19.05], [0.052, 7.304, 24.266], [8.172, 8.983, 20.921], [1.524, 7.305, 22.874], [4.007, 9.052, 24.64], [7.891, 9.053, 23.16], [6.866, 5.58, 19.409], [9.951, 8.419, 16.506], [6.775, 7.304, 22.873], [1.198, 9.051, 24.69], [9.602, 7.291, 20.542], [9.256, 9.055, 24.636], [4.005, 5.557, 24.646], [3.708, 5.283, 16.873], [5.733, 0.369, 18.977], [0.331, 0.12, 18.859], [2.462, 4.353, 11.509], [8.262, 7.014, 16.693], [5.46, 3.329, 16.001], [9.462, 3.388, 17.558], [4.841, 6.015, 14.742], [7.505, 8.94, 17.415], [6.41, 6.445, 14.146], [1.052, 7.938, 16.047], [8.971, 0.098, 16.914], [5.241, 4.438, 17.095], [0.282, 2.235, 17.298], [1.86, 8.994, 17.076], [10.007, 1.413, 14.316], [1.447, 6.321, 16.508], [5.836, 7.345, 19.17], [0.083, 4.672, 12.337], [5.43, 2.145, 20.71], [0.249, 5.57, 20.872], [6.582, 5.572, 17.265], [2.969, 7.682, 15.102], [3.066, 6.084, 15.33], [7.479, 5.394, 14.682], [0.593, 1.388, 13.164], [1.574, 2.818, 13.384]]}, "structure_after_r2SCAN": {"cell_angstrom": [10.5, 10.5, 30.0], "elements": "O O Si O O O O Si Si O O Si O O O Si O O Si Si Si O O Si O O O Si O O Si Si O O O O O Si Si O O O Si Si O O Si O O Si O O O O O O O O O Si O Si Si O O O O Si Si O O Si Hf O O O Hf Hf O O O Hf O Hf O Hf Hf O O Hf Hf O O O O Hf O O O O Hf Hf O Hf Hf O O O O O O O O O Hf Hf Hf Hf O O O O O Hf O O Hf O O O O Hf O O O Hf Hf O O O Hf O O O O O O Dy O V O O V V Dy V O O O O O O O O O O V O V O", "tags": "10001011101011000110110111110011001110110101000100010101111001010000100011221212111121222222212221121212211211221112122212211111111212221122122111111111111111111111111111", "positions_angstrom": [[10.464, 1.357, 11.456], [0.514, 7.755, 8.1], [7.578, 5.099, 6.139], [5.448, 2.96, 7.493], [1.05, 8.64, 12.087], [6.96, 9.418, 5.922], [2.041, 5.502, 13.802], [9.495, 5.506, 11.355], [2.488, 0.644, 9.417], [1.35, 4.02, 5.554], [1.655, 0.164, 13.477], [0.034, 3.964, 6.539], [1.249, 1.669, 9.25], [3.852, 9.431, 12.532], [3.249, 5.728, 5.785], [6.077, 6.374, 8.393], [7.47, 6.648, 5.565], [9.923, 6.08, 9.898], [10.242, 1.677, 9.868], [3.808, 7.034, 6.549], [8.002, 3.072, 10.442], [8.167, 4.484, 11.272], [5.039, 7.69, 5.72], [7.548, 9.415, 13.888], [4.209, 4.117, 9.664], [7.949, 1.391, 10.806], [6.555, 2.789, 9.677], [5.517, 6.688, 11.242], [6.71, 7.757, 7.826], [0.316, 5.029, 7.73], [6.63, 1.093, 9.787], [2.268, 9.767, 12.257], [4.504, 6.445, 7.923], [2.979, 3.756, 7.626], [7.881, 10.01, 15.321], [2.465, 0.211, 10.957], [9.448, 6.839, 12.291], [4.164, 3.02, 8.45], [1.542, 4.378, 12.744], [8.913, 9.2, 12.987], [4.05, 3.232, 5.302], [2.015, 5.926, 9.408], [5.555, 2.891, 5.887], [10.174, 8.161, 12.93], [9.461, 0.794, 8.733], [3.743, 1.508, 8.858], [9.966, 0.881, 7.203], [5.517, 0.263, 10.659], [0.534, 10.145, 6.891], [2.902, 4.169, 6.035], [2.411, 9.718, 8.63], [6.331, 6.195, 9.948], [6.595, 4.036, 5.375], [5.991, 5.769, 12.521], [0.008, 2.388, 6.927], [6.423, 10.236, 13.028], [5.844, 8.248, 11.432], [3.953, 6.442, 10.962], [0.212, 7.956, 14.447], [0.559, 6.25, 8.741], [9.084, 4.483, 5.973], [5.363, 9.719, 11.928], [1.488, 8.949, 7.544], [9.476, 3.11, 9.711], [8.576, 0.774, 6.393], [6.12, 1.372, 5.712], [6.996, 5.216, 7.674], [7.029, 0.372, 6.648], [3.157, 5.192, 10.296], [2.605, 8.134, 6.659], [6.599, 0.377, 8.272], [6.583, 7.89, 6.201], [0.449, 1.02, 19.48], [1.808, 8.108, 21.317], [5.324, 4.584, 25.045], [0.405, -0.664, 23.239], [3.056, 2.798, 20.871], [1.516, 8.083, 23.52], [7.118, 2.913, 19.443], [8.182, 2.834, 23.04], [-0.898, 3.093, 19.285], [0.546, 4.637, 19.784], [7.058, 1.231, 17.726], [8.43, 2.887, 21.007], [2.882, 1.086, 25.009], [0.608, 8.046, 19.594], [-1.07, -0.667, 24.626], [2.935, -0.663, 23.045], [8.131, 1.086, 25.0], [1.519, 1.086, 23.529], [6.766, 4.583, 23.517], [8.129, 4.589, 24.996], [5.326, 8.079, 25.045], [1.769, 1.127, 21.361], [0.073, 1.084, 25.053], [4.181, -0.67, 24.63], [2.933, 2.833, 23.045], [-0.859, 8.044, 21.158], [-0.935, 1.084, 20.938], [5.652, 2.832, 23.238], [3.245, 6.398, 20.924], [4.179, 6.331, 24.623], [1.758, 4.533, 21.392], [4.18, 2.832, 24.63], [6.768, 1.083, 23.522], [7.035, 4.537, 21.427], [4.254, 4.495, 21.101], [0.402, 2.834, 23.239], [4.296, 8.173, 21.111], [7.156, -0.626, 19.486], [8.18, 6.333, 23.034], [5.652, -0.668, 23.235], [1.767, -0.555, 19.43], [4.468, 2.882, 19.003], [5.885, 1.034, 19.595], [-1.073, 2.834, 24.628], [5.804, 8.146, 19.561], [1.516, 4.586, 23.523], [0.072, 4.586, 25.047], [8.184, -0.662, 23.038], [7.252, 6.018, 19.411], [2.93, 6.331, 23.039], [5.325, 1.08, 25.049], [3.198, -0.602, 20.863], [7.027, 1.132, 21.341], [-0.644, 6.297, 19.299], [8.519, -0.746, 20.944], [1.86, 6.255, 19.476], [8.403, 3.68, 16.952], [6.712, 7.953, 14.117], [1.637, 2.822, 19.366], [-1.073, 6.333, 24.62], [7.069, 8.022, 21.272], [0.399, 6.334, 23.228], [2.882, 8.082, 24.995], [6.766, 8.083, 23.515], [5.766, 4.623, 19.761], [9.111, 7.513, 16.559], [5.65, 6.333, 23.228], [0.074, 8.081, 25.045], [8.514, 6.332, 20.943], [8.131, 8.084, 24.99], [2.881, 4.586, 25.0], [3.119, 4.734, 16.759], [4.67, -0.627, 19.289], [-0.756, -0.868, 19.238], [2.542, 4.323, 11.502], [7.642, 6.009, 17.214], [4.736, 2.584, 16.164], [8.404, 2.385, 17.93], [4.511, 6.064, 14.861], [6.671, 7.961, 17.716], [6.075, 6.335, 14.192], [0.284, 7.381, 16.154], [8.174, -0.857, 17.368], [4.41, 3.639, 17.285], [-0.791, 1.217, 17.706], [0.883, 8.224, 17.51], [9.814, 1.468, 14.125], [0.771, 5.774, 16.169], [4.716, 6.369, 19.471], [0.082, 4.593, 12.113], [4.323, 1.2, 20.974], [-0.874, 4.604, 21.263], [5.786, 4.649, 17.6], [2.585, 7.472, 15.7], [2.729, 5.905, 15.398], [7.141, 5.486, 15.118], [0.534, 1.49, 13.134], [1.489, 2.94, 13.47]]}, "notes_on_the_results": {"known_limit": "Where our DFT code holds a lanthanide's 4f shell in the core, it uses pslibrary's PAW files with an added f projector. That projector was set by agreement with VASP, so a repeat in VASP isn't wholly independent. "}, "run_times": ["melt and quench of 2 cells with the learned potential PET-MAD, 64 runs (170 atoms): 2,067 to 5,485 s each on 4 vCPUs (AMD EPYC, Intel Xeon).", "r²SCAN relaxation in our DFT code, 127 runs (170 atoms): 118 to 1,572 s each on 16 vCPUs (AMD EPYC, Intel Xeon).", "HSE06 single point in our DFT code, 4 runs (170 atoms): 917 to 1,765 s each on 16 vCPUs (AMD EPYC, Intel Xeon)."]}